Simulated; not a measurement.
{"formula": "AgCuS", "space_group": "Pnma", "property": "effective masses", "method": {"name": "r²SCAN without spin–orbit coupling or phonons, as the bare bands' conductivity masses, averaged over each edge's carriers at 300 K", "program": "The DFT code and BoltzTraP2 26.3.1"}, "notes": ["A carrier's mass is the harmonic mean over directions.", "The distance to the next band is the least at one k-point, among the states within 0.1 eV of the edge.", "The remaining notes are on the crystal's structure and ground state.", "A measured crystal that otherwise matches it is reported with a distortion to a lower symmetry, which the calculated one lacks.", "r²SCAN puts Cu's and Ag's filled d levels too high, so such a compound's gap is typically 0.6 to 1.1 eV too narrow, and can close."], "caution": "Some of these results are doubtful; see the notes after them.", "structure": {"cell": {"a": 8.156, "b": 3.98, "c": 6.577}, "sites": [["Ag", "4c", 0.0127, 0.25, 0.1787], ["Cu", "4c", 0.24, 0.25, 0.8015], ["S", "4c", 0.2268, 0.25, 0.4519]], "relaxed_in": "r²SCAN", "starting_structure": "a measured one from the Crystallography Open Database"}, "values": {"electron_mass_mₑ": 1.1, "electron_masses_by_direction_mₑ": {"along a": 0.8, "along c": 1.3, "along b": 1.4}, "electron_density_of_states_mass_mₑ": 1.4, "effective_density_of_conduction_states_at_300_K_per_cm3": 4.4e+19, "conduction_bottom_at": "Γ", "distance_to_the_next_conduction_band_eV": 0.67, "hole_mass_mₑ": 0.66, "hole_masses_by_direction_mₑ": {"along b": 0.29, "along c": 1.1, "along a": 4.4}, "hole_density_of_states_mass_mₑ": 1.1, "effective_density_of_valence_states_at_300_K_per_cm3": 2.7e+19, "valence_top_at": "Γ", "distance_to_the_next_valence_band_eV": 0.05}, "ground_state": {"method": "r²SCAN", "program": "dft", "energy_above_hull_meV_per_atom": 17, "magnetic_order": "none"}, "notes_on_the_results": {"notes": ["The gap of these bands, 0.65 eV, is well under HSE06's with spin–orbit coupling, 1.22, so a light band's mass is probably too light.", "The remaining notes are on the crystal's structure and ground state.", "The crystal's relaxation began in space group Pmc2_1 with 12 atoms in the primitive cell, and ended within 0.03 Å of the higher symmetry of space group Pnma."], "on_the_method": {"known_error": "These bands' gap is far from HSE06's, which our tests don't cover, and a light band's mass can then be off by a factor of two or more."}}, "run_times": {"this_property": ["r²SCAN single point with band energies (12 atoms, 108 k-points, bands at 54 k-points): 35 s on 4 vCPUs (AMD EPYC).", "r²SCAN single point with band energies, 5 runs (12 atoms, 108 k-points): from 17 s (bands at 252 k-points) to 24 s (bands at 320 k-points) on 16 vCPUs (AMD EPYC), summing to 1.8 min.", "BoltzTraP2, band interpolation and Boltzmann transport (12 atoms, 8 bands, 766 irreducible k-points): 19 s on 4 vCPUs (AMD EPYC).", "Together these used 32 vCPU-minutes."]}}